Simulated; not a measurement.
{"formula": "MgGeO3", "space_group": "Cmcm", "property": "Seebeck coefficient against doping and temperature", "of": {"carriers": "holes"}, "method": {"name": "Boltzmann equation at a constant relaxation time, on r²SCAN's bands with spin–orbit coupling", "program": "The DFT code and BoltzTraP2 26.3.1"}, "notes": ["BoltzTraP2 interpolated the bands from 404 k-points that symmetry leaves distinct, and misses further points near the edges by about 1 meV.", "Each mass is that of one parabolic band with as many holes and the same conductivity or Seebeck coefficient.", "The values without an axis are for grains of all orientations side by side.", "While one sign of carrier conducts, the coefficient depends on how the relaxation time changes with energy, and not on its length. The second set of values has scattering in proportion to the density of states, which in doped crystals missed measurements by more, nearly always falling short, and sometimes had the wrong sign.", "Doping only moves the Fermi level in the static crystal's bands, which is crude at 10²¹ per cm³. Phonon drag and polarons are left out, and whether the crystal can be so doped or so heated isn't calculated.", "The remaining notes are on the crystal's structure and ground state.", "The gap in r²SCAN is typically 20 to 30% too narrow, by our tests."], "caution": "Some of these results are doubtful; see the notes after them.", "values": {"net_doping_per_cm3": [1e+18, 1e+19, 1e+20, 1e+21], "seebeck_coefficient_microvolt_per_K": {"300 K": [689, 492, 303, 167], "600 K": [831, 633, 436, 249], "900 K": [880, 682, 484, 289]}, "seebeck_coefficient_with_scattering_by_density_of_states_microvolt_per_K": {"300 K": [589, 391, 200, 49], "600 K": [718, 520, 324, 150], "900 K": [797, 599, 402, 216]}, "seebeck_coefficient_by_axis_microvolt_per_K": {"a": {"300 K": [710, 512, 321, 167], "600 K": [831, 633, 435, 245], "900 K": [880, 682, 483, 288]}, "b": {"300 K": [663, 465, 274, 126], "600 K": [785, 587, 390, 205], "900 K": [840, 642, 444, 250]}, "c": {"300 K": [692, 494, 306, 179], "600 K": [842, 644, 447, 260], "900 K": [888, 690, 492, 296]}}, "conductivity_over_relaxation_time_1e18_per_ohm_m_s": {"300 K": [0.014, 0.14, 1.4, 12], "600 K": [0.011, 0.11, 1.1, 11], "900 K": [0.0094, 0.094, 0.94, 9.1]}, "conductivity_over_relaxation_time_by_axis_1e18_per_ohm_m_s": {"a": {"300 K": [0.0086, 0.086, 0.87, 8.6], "600 K": [0.0074, 0.074, 0.74, 7.1], "900 K": [0.0062, 0.062, 0.62, 6.1]}, "b": {"300 K": [0.0087, 0.086, 0.83, 6.3], "600 K": [0.005, 0.05, 0.49, 4.3], "900 K": [0.0035, 0.035, 0.34, 3.2]}, "c": {"300 K": [0.024, 0.24, 2.4, 22], "600 K": [0.021, 0.21, 2.1, 20], "900 K": [0.019, 0.19, 1.9, 18]}}, "fermi_level_below_the_valence_band_top_eV": {"300 K": [-0.13, -0.07, -0.01, 0.07], "600 K": [-0.35, -0.23, -0.11, 0.02], "900 K": [-0.59, -0.41, -0.23, -0.05]}, "conductivity_mass_in_electron_masses": {"300 K": [2.0, 2.0, 2.1, 2.3], "600 K": [2.5, 2.5, 2.5, 2.7], "900 K": [3.0, 3.0, 3.0, 3.1]}, "seebeck_mass_in_electron_masses": {"300 K": [4.6, 4.6, 4.8, 7.2], "600 K": [6.8, 6.8, 6.9, 7.3], "900 K": [6.7, 6.7, 6.7, 6.7]}, "highest_power_factor_over_relaxation_time_1e10_W_per_m_K2_s": {"300 K": 34, "600 K": 66, "900 K": 76}, "doping_at_that_power_factor_per_cm3": {"300 K": 1e+21, "600 K": 1e+21, "900 K": 1e+21}, "seebeck_coefficient_at_that_power_factor_microvolt_per_K": {"300 K": 167, "600 K": 249, "900 K": 289}, "gap_of_these_bands_eV": 3.68}, "structure": {"cell": {"a": 2.809, "b": 9.342, "c": 6.931}, "sites": [["Mg", "4c", 0, 0.26, 0.25], ["Ge", "4a", 0, 0, 0], ["O", "4c", 0, 0.9169, 0.25], ["O", "8f", 0, 0.3691, 0.5599]], "relaxed_in": "r²SCAN", "starting_structure": "a calculated one from the Materials Project"}, "ground_state": {"method": "r²SCAN", "program": "dft", "energy_above_hull_meV_per_atom": 140, "magnetic_order": "none"}, "notes_on_the_results": {"notes": ["The bands have a gap of 3.68 eV, against a gap of 3.68 eV without spin–orbit coupling.", "Within 0.3 eV of their top, the valence bands have maxima at Γ (one valley) and at a point near k = (0.43, 0.02, 0.42) (4 valleys, 0.09 eV lower). Here k is in the reciprocal axes of the conventional cell. Valleys with a barrier of under 15 meV between them count as one.", "The highest power factor is sought among the dopings of 10¹⁷ to 10²¹ per cm³ that give the coefficient the carriers' own sign, and leave the Fermi level within 0.5 eV of the gap. At 300, 600 and 900 K it is still rising at one of those limits.", "The remaining notes are on the crystal's structure and ground state.", "The crystal lies 140 meV per atom above another structure of this formula, a measured one (COD 9000963) in space group C2/c."], "on_the_method": {"known_error": "In our only tests with gaps over 1 eV in r²SCAN, on three oxides and TiCoSb, whose gaps reach 2.2 eV, it fell short of all 14 measured coefficients, typically by a third."}}, "run_times": {"this_property": ["r²SCAN+SOC single point with band energies, 3 runs (10 atoms, 120 k-points): from 11 s (bands at 118 k-points) to 18 s (bands at 222 k-points) on 16 vCPUs (AMD EPYC), summing to 41 s.", "BoltzTraP2, band interpolation and Boltzmann transport (10 atoms, 8 bands, 404 irreducible k-points): 8 s on 4 vCPUs (AMD EPYC).", "BoltzTraP2, band interpolation and search for valleys (10 atoms, 8 bands, 404 irreducible k-points): 4 s on 4 vCPUs (AMD EPYC).", "Together these used 12 vCPU-minutes."]}}